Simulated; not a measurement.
{"series": "Single impacts of Ar at 50 eV on amorphous SiO₂ with 1.4 free OH per nm², at 55° from the normal", "what_changes": "the aim, and with it the azimuth", "about": "These values are gathered from the members' own records, and the series may have further members that aren't given here. A pair of members is compared in the methods that have both. The methods disagree on it if two put it in opposite orders, each by more than any stated margin, and it's otherwise too close to tell if one is within that margin. Signs are counted likewise. A percentage is null where the mean size is within the margin. Agreement between methods doesn't show that they're right.", "quantities": [{"quantity": "the projectile's greatest depth beneath the host's highest atom, in Å", "methods_and_checks": ["Each value is from one trajectory of a neutral atom into a slab at rest, by Born–Oppenheimer dynamics in VASP in the functional that is named. It hasn't been checked against measurements."], "members": [{"member": "point 1 of an evenly scattered sequence", "note": "Its own record lists a doubt.", "r²SCAN": 3.45}, {"member": "point 2 of an evenly scattered sequence", "note": "In r²SCAN it was still inside the slab, and might yet have gone deeper. The run in r²SCAN was stopped early, at 216 fs. Its own record lists a doubt.", "r²SCAN": 4.35}]}, {"quantity": "the greatest kinetic energy of any of the slab's atoms, in eV", "methods_and_checks": ["Each value is from one trajectory of a neutral atom into a slab at rest, by Born–Oppenheimer dynamics in VASP in the functional that is named. It hasn't been checked against measurements."], "members": [{"member": "point 1 of an evenly scattered sequence", "note": "Its own record lists a doubt.", "r²SCAN": 19.61}, {"member": "point 2 of an evenly scattered sequence", "note": "The run in r²SCAN was stopped early, at 216 fs. Its own record lists a doubt.", "r²SCAN": 15.23}]}, {"quantity": "the potential energy at the step with the greatest force on the projectile, in eV", "methods_and_checks": ["Single points in VASP on structures from one r²SCAN trajectory for each member, counted from the slab at rest and the projectile far away. All the methods share those structures, and what an impact leaves is partly chance, so their agreement doesn't make a jump between members a trend. No such energy has been checked against a measurement."], "members": [{"member": "point 1 of an evenly scattered sequence", "note": "Its own record lists a doubt.", "r²SCAN": 20.68, "r²SCAN+rVV10": 20.45, "PBEsol": 19.55, "RPBE": 21.31}, {"member": "point 2 of an evenly scattered sequence", "note": "The run in r²SCAN was stopped early, at 216 fs. Its own record lists a doubt.", "r²SCAN": 11.86, "r²SCAN+rVV10": 11.73, "PBEsol": 11.22, "RPBE": 12.32}], "agreement": {"margin": 0.2, "all methods": {"on_each_member's_sign": {"agree": 2, "disagree": 0}, "on_each_pair's_order": {"agree": 1, "disagree": 0}}, "r²SCAN+rVV10 against r²SCAN": {"on_each_member's_sign": {"agree": 2, "disagree": 0}, "on_each_pair's_order": {"agree": 1, "disagree": 0}, "mean_difference": -0.18, "mean_absolute_difference_as_percent_of_the_mean_size": 1.1, "mean_absolute_difference_in_changes_between_members_as_percent_of_their_mean_size": 1.1}, "PBEsol against r²SCAN": {"on_each_member's_sign": {"agree": 2, "disagree": 0}, "on_each_pair's_order": {"agree": 1, "disagree": 0}, "mean_difference": -0.885, "mean_absolute_difference_as_percent_of_the_mean_size": 5.4, "mean_absolute_difference_in_changes_between_members_as_percent_of_their_mean_size": 5.6}, "RPBE against r²SCAN": {"on_each_member's_sign": {"agree": 2, "disagree": 0}, "on_each_pair's_order": {"agree": 1, "disagree": 0}, "mean_difference": 0.545, "mean_absolute_difference_as_percent_of_the_mean_size": 3.3, "mean_absolute_difference_in_changes_between_members_as_percent_of_their_mean_size": 1.9}}}]}